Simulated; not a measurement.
{"formula": "AgZnGaF6", "space_group": "P-31c", "property": "band gap", "method": {"name": "HSE06, without phonons or spin–orbit coupling, but for the values that name the coupling", "program": "dft", "known_error": "In our tests on ten ionic halides to which it gave 4 to 6 eV, HSE06 was 1.1 to 2.6 eV narrower than the measured band gap."}, "structure": {"cell": {"a": 5.252, "c": 10.24}, "sites": [["Ag", "2b", 0, 0, 0], ["Zn", "2c", "1/3", "2/3", 0.25], ["Ga", "2d", "2/3", "1/3", 0.25], ["F", "12i", 0.019, 0.3823, 0.6467]], "relaxed_in": "r²SCAN", "starting_structure": "a calculated one from the Alexandria database"}, "values": {"band_gap_eV": 4.12, "gap_type": "direct", "valence_top_at": "Γ", "conduction_bottom_at": "Γ", "least_direct_gap_eV": 4.12, "band_gap_with_spin_orbit_eV": 4.04}, "ground_state": {"method": "r²SCAN", "program": "dft", "energy_above_hull_meV_per_atom": 20, "band_gap_eV": 2.53, "magnetic_order": "none"}, "notes_on_the_results": {"notes": ["The gap with spin–orbit coupling is HSE06's, less the 0.08 eV that the coupling takes from the gap in r²SCAN on this structure."]}, "run_times": {"this_property": ["HSE06 single point with band energies (18 atoms, 48 k-points, bands at 4 k-points): 34 s on 16 vCPUs (AMD EPYC).", "r²SCAN+SOC single point with band energies (18 atoms, 48 k-points, with a search for the band edges over many further k-points): 13 s on 16 vCPUs (AMD EPYC).", "Together these used 13 vCPU-minutes.", "Of these, the runs added for a study of the band edges with spin–orbit coupling (methods run: r²SCAN+SOC) used 3.5 vCPU-minutes.", "A calculation may also rest on runs that weren't added for it."]}}